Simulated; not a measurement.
{"formula": "W2C", "space_group": "Pbcn", "property": "dilute substitutional solute", "of": {"solute": "Au"}, "method": {"name": "r²SCAN supercell, relaxed in a fixed cell and corrected for its strain", "program": "dft", "known_error": "In pure non-magnetic metals, plain r²SCAN missed 22 measured heats of solution by 0.13 eV on average and up to 0.5, 32 changes of volume by 0.6 Å³ and up to 3.8, with transition metals' the worst, and 18 bindings with a vacancy by 0.07 eV and up to 0.2, and all three heats at saturation were 0.3 to 0.7 eV too high; no compound was checked."}, "notes": ["One atom of Au took the place of one of W or C in a supercell of 48 atoms that repeats every 9.3 Å, and the atoms were relaxed in the fixed cell. Each of two unlike sites was calculated.", "No site between the atoms was calculated. Each relaxation kept its starting symmetry, so a lower form with less would have been missed. Zero-point motion and the entropy of vibrations are left out.", "The values leave out spin–orbit coupling."], "values": {"replaces": "W", "heat_of_solution_from_its_element_eV": 2.93, "chemical_potential_of_the_replaced_atom_for_that_heat_from_its_element_eV": 0.0, "heat_of_solution_at_saturation_eV": 2.93, "change_of_volume_Å3_per_solute_atom": 4.0}, "structure": {"cell": {"a": 4.716, "b": 6.079, "c": 5.207}, "sites": [["W", "8d", 0.244, 0.1232, 0.0811], ["C", "4c", 0, 0.3788, 0.25]], "relaxed_in": "r²SCAN", "starting_structure": "a calculated one from the Materials Project"}, "ground_state": {"method": "r²SCAN", "program": "dft", "energy_above_hull_meV_per_atom": 110, "magnetic_order": "none"}, "notes_on_the_results": {"notes": ["Its heat of solution on W is 2.93 eV, counted from fcc Au (space group Fm-3m). That is for the growth of the host that favours the solute most, with a chemical potential, counted from the element at 0 K, of 0.00 eV for W, in equilibrium with solid WC from the Materials Project. It would be 6.63 eV on C, in the growth that favours each. None of the compounds of Au that were calculated would form first in that growth, so the heat at saturation is the same. The higher that is, the less dissolves. The host lies 110 meV per atom above its competing phases, which set the chemical potentials. Its own atoms' are on average that much higher, and one element's may be several times that, which would shift the heats.", "Relaxing moves the nearest atoms: 3 C by 0.07 Å outwards on average. By the cell's stress and the host's bulk modulus, each atom of Au would swell the crystal by 4.0 Å³, or 32% of a mean atom's volume. For the fixed cell's strain, 0.02 eV has been taken off its energy there. No moment was put on the solute."]}, "run_times": {"this_property": ["Choice of a supercell: 2 s on 16 vCPUs (AMD EPYC).", "r²SCAN single point, 7 runs: from 10 s (12 atoms, 1,024 k-points) to 4.0 min (48 atoms, 256 k-points) on 16 vCPUs (AMD EPYC), summing to 10 min.", "r²SCAN relaxation in a fixed cell, 4 runs (48 atoms, 3×3×3 k-mesh): from 35 s (5 steps) to 82 s (10 steps) on 16 vCPUs (AMD EPYC), summing to 3.9 min.", "Together these used 3.8 vCPU-hours.", "Its runs, timed or not, include those on the perfect crystal, but not any shared ones behind its elements' energies and its competing phases."]}}